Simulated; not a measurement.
{"formula": "Ti6TaBi", "space_group": "Amm2", "property": "magnetic ground state among collinear orders", "method": {"name": "r²SCAN", "program": "dft", "known_error": "On metals with no moment on V to Ni or in an f shell in our tests, it told rightly whether a magnet has a net moment or is an antiferromagnet in 4 of 7, gave moments to 7 of 18 that have no magnetic order, and made weak magnets' moments several times too large. Its competing phases and elements may have used any of our builds. Put on one zero, their energies agreed within 0.13 meV per atom in nine of ten, but about one magnetic run in fifty ended in another state."}, "notes": ["The moments are spins alone, and a site's is that within a sphere whose radius is about 0.4 of its atom's shortest bond.", "A label such as Ti1 counts that element's sites, in the structure's order.", "The values with spin–orbit coupling rest on a further run, with no atom moved and the spins started along c. All the others leave it out.", "r²SCAN can give a metal moments that are too large, or that the real one lacks, and can choose the wrong order."], "caution": "Some of these results are doubtful; see the notes after them.", "structure": {"cell": {"a": 4.687, "b": 6.571, "c": 9.51}, "sites": [["Ti", "2a", 0, 0, 0], ["Ti", "2b", 0.5, 0, 0.2312], ["Ti", "4d", 0, 0.2272, 0.2409], ["Ti", "4e", 0.5, 0.2438, 0.484], ["Ta", "2a", 0, 0, 0.4847], ["Bi", "2b", 0.5, 0, 0.7371]], "relaxed_in": "r²SCAN", "starting_structure": "a calculated one from the Alexandria database"}, "values": {"magnetic_order": "antiferromagnetic", "kind_of_order_is_decided_in_this_method": true, "net_moment_μB_per_formula_unit": 0.0, "site_moments_μB": {"Ti1": [0.68, -0.68], "Ti2": [0.74, -0.74], "Ti3": [0.85, -0.85, 0.71, -0.71], "Ti4": [0.96, -0.96, 0.78, -0.78], "Ta": [0.13, -0.13]}, "with_spin_orbit": {"sizes_of_spin_moments_μB": {"Ti": {"from": 0.67, "to": 0.96}}}, "without_it_on_the_same_k_points": {"sizes_of_spin_moments_μB": {"Ti": {"from": 0.68, "to": 0.96}}}, "list_of_orders": [{"order": "the ground state's order (spins opposed in half of the Ti1–Ti3 pairs at 2.73 Å and half of the Ti2–Ti3 pairs at 2.78 Å)", "energy_meV_per_magnetic_atom": -34}, {"order": "spins opposed in all of the Ti1–Ti3 pairs at 2.73 Å and none of the Ti2–Ti3 pairs at 2.78 Å (0.3 to 0.8 μB on Ti)", "energy_meV_per_magnetic_atom": -13.0}, {"order": "spins opposed in none of the Ti1–Ti3 pairs at 2.73 Å and all of the Ti2–Ti3 pairs at 2.78 Å (0.2 to 0.6 μB on Ti)", "energy_meV_per_magnetic_atom": -3.9}, {"order": "parallel spins (0.3 to 1.1 μB on Ti)", "energy_meV_per_magnetic_atom": 0}]}, "ground_state": {"method": "r²SCAN", "program": "dft", "energy_above_hull_meV_per_atom": 58}, "notes_on_the_results": {"notes": ["By their coarse meshes of k-points, the list's energies can be several meV off.", "Spins are opposed in half of the Ti1–Ti3 pairs at 2.73 Å and in half of the Ti2–Ti3 pairs at 2.78 Å.", "This is the lowest state found from 49 collinear starts. The list's distances and energies, per Ti, are from rougher runs with fewer k-points, on one structure close to the final one. With the two compared states relaxed and with the full k-points, this state lies 16.5 meV per Ti below the state that parallel spins led to. Some spins of a parallel start turned over by themselves, so there is no relaxed parallel state to compare with.", "By our own fit to the orders' energies, the couplings compete. So a non-collinear order, which this search leaves out, is likely to be lower.", "In its magnetic order, a distortion shifts atoms by up to 0.02 Å, which is averaged out in the structure that is given."]}}